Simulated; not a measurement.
{"formula": "BaMoF7", "space_group": "P2_1/m", "property": "orbital make-up of the electronic states", "method": {"name": "r²SCAN+U (U = 2.7 eV on Mo), with Löwdin's projections of the states", "program": "our DFT code", "known_error": "In our tests on eleven compounds of Cr to Ni, VASP's U, which acts on other orbitals than our DFT code's, gave the d states 1 to 9 points more of the valence edge, in one made the lowest empty state another band's, and moved the d states' centre up by up to 0.4 eV and the anion's p down by up to 0.6 in the five where those were compared, while another choice of orbitals often changes a share by 10 to 60% of itself."}, "notes": ["Our DFT code projects the states on free atoms' orbitals, made orthogonal by Löwdin's method, and our own script averages over energy, so counts and shares are approximate.", "A shell's centre is the mean energy of the middle 80% of its filled states, over all its element's atoms, and its marks are the means around their 10% and 90% points. Its count includes its share of the bonds, so a formally empty shell has one too.", "What a shell has below the lowest energy that is counted, as in the 2s bands of N, O and F, is left out, so its count can be short.", "Energies are from the valence-band top, and states are counted down to −12 eV, or −17 for Ba 5p. A shell may have gaps between its marks, so its centre is a mean and needn't be a level. Weight in a distant band can pull a mark far out, and the centre too.", "The U lowers the filled states of the shell that it acts on and raises the empty ones, so these figures depend on its size.", "The shares of the highest filled and the lowest empty state are means over any states that are degenerate with them. Those within 0.3 eV can differ, since a flatter band nearby can outweigh that state.", "The rest of the states lies in shells that aren't named, such as most elements' outer s, or in no orbital, as between the atoms. Most metals' empty p shells aren't projected on, so their neighbours' counts and shares take in part of that weight.", "The empty d shell of Ba is projected on for the shares, and not for the counts.", "The d shell of Ba is wide enough to take in part of the neighbours' states, so its weight in the filled states can be too high.", "These states are calculated without spin–orbit coupling, which would split Ba 5p.", "The remaining notes are on the crystal's structure and ground state.", "The gap in r²SCAN+U may be too narrow, but a U on Mo or W can also open a gap in a crystal that is really a metal.", "r²SCAN+U can choose the wrong magnetic order, or give one to a crystal that really has none.", "A U can give moments to a compound with one d electron that really has none, as it does the metal SrVO₃, and VO₂, whose ions really pair."], "caution": "The crystal's structure or ground state is in some doubt; see the notes after the results.", "values": {"filled_shells": {"Ba 5p": {"electrons_per_atom": 6.0, "centre_eV": -10.71, "lower_mark_eV": -10.8, "upper_mark_eV": -9.3}, "Mo 4d": {"electrons_per_atom": 3.1, "centre_eV": -5.36, "lower_mark_eV": -6.5, "upper_mark_eV": -0.1}, "F 2p": {"electrons_per_atom": 5.6, "centre_eV": -4.05, "lower_mark_eV": -6.1, "upper_mark_eV": -2.6}}, "shares_within_0.3_eV_of_the_valence_band_top_percent": {"Mo 4d": 54, "F 2p": 41, "Ba 5d": 1, "the rest": 3}, "shares_within_0.3_eV_of_the_conduction_band_bottom_percent": {"Mo 4d": 69, "F 2p": 26, "Ba 5d": 1, "the rest": 4}, "shares_of_the_highest_filled_state_percent": {"Mo 4d": 54, "F 2p": 44, "the rest": 2}, "shares_of_the_lowest_empty_state_percent": {"Mo 4d": 69, "F 2p": 23, "Ba 5d": 3, "the rest": 5}, "other_spins_edge_below_the_valence_band_top_eV": 2.28, "other_spins_edge_above_the_conduction_band_bottom_eV": 0.67, "top_and_bottom_have_opposite_spins": false}, "structure": {"cell": {"a": 5.006, "b": 7.483, "c": 6.909, "beta": 94.16}, "sites": [["Ba", "2e", 0.0351, 0.25, 0.3015], ["Mo", "2e", 0.4556, 0.25, 0.776], ["F", "2e", 0.1513, 0.25, 0.9329], ["F", "2e", 0.5789, 0.25, 0.5125], ["F", "2e", 0.6144, 0.25, 0.0428], ["F", "4f", 0.1984, 0.0802, 0.6439], ["F", "4f", 0.3272, 0.5408, 0.2062]], "relaxed_in": "r²SCAN+U (U = 2.7 eV on Mo)", "starting_structure": "a guess, made by putting other elements into another crystal's structure, and relaxing or resizing it with learned potentials"}, "ground_state": {"method": "r²SCAN+U", "program": "our DFT code", "energy_above_hull_meV_per_atom": 0, "magnetic_order": "ferromagnetic", "kind_of_order_is_decided_in_this_method": false}, "notes_on_the_results": {"notes": ["The highest energy at which Ba 5p holds most of the states is −10.60 eV, and the next band begins 3.75 eV above that.", "The remaining notes are on the crystal's structure and ground state.", "Learned potentials relaxed some other structures of this formula and put them higher, and DFT didn't calculate them, so one may still be lower.", "The magnetic order is undecided, since the lowest states are too close to rank with confidence.", "The gap depends on the order: in r²SCAN+U and on the same k-points, another state, with opposed spins and no net moment, has a gap that is 0.06 eV wider.", "The electrons with a U may settle in several states, and this is the lowest that a search found in this cell."]}, "run_times": {"this_property": ["Our DFT code, r²SCAN+U single point with density of states, 2 runs (18 atoms, 80 k-points, 704-point k-mesh for the density of states, spin-polarised): 68 to 69 s each on 16 vCPUs (AMD EPYC).", "Of these, the runs added for the analysis of the shells (methods run: r²SCAN+U) used 18 vCPU-minutes.", "Of these, the runs added for the analysis of the band edges (methods run: r²SCAN+U) used 18 vCPU-minutes.", "A calculation may also rest on runs that weren't added for it."]}}